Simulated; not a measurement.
{"material": "amorphous Si₆₂B₂₈Al₁₀ oxynitride with 62% N", "nominal_atomic_percent": {"Al": 4.2, "B": 11.76, "N": 35.97, "O": 22.04, "Si": 26.03}, "how_its_cells_were_made": "The learned potential PET-MAD-S 1.6 cooled 6 melts of about 100 atoms (starting temperature 3800 to 4300 K) at 100 to 120 K/ps, with its pressure corrected to DFT's, to 45% of their starting temperature, and then to 300 K in a few ps. VASP, in r²SCAN+rVV10 without spin, then relaxed each glass's atoms and volume at 0 K. Springs kept the hot anions from pairing. So fast a quench leaves more disorder than a real glass has, and the composition may really crystallise or unmix.", "cell": "Number 4 of 6. One cell's values scatter about the glass's.", "atoms_in_the_cell": {"Al": 4, "B": 12, "N": 36, "O": 22, "Si": 26}, "structure": {"method": "A learned potential's quench, last relaxed in r²SCAN+rVV10 by our DFT code.", "cubic_cell_side_angstrom": 10.457, "positions_angstrom": {"Al": [[8.45, 8.82, 4.23], [0.31, 6.48, 7.99], [9.01, 3.76, 7.02], [0.53, 2.05, 3.24]], "B": [[7.0, 5.76, 7.62], [6.54, 6.82, 4.26], [5.93, 10.42, 8.1], [2.97, 8.16, 4.44], [9.04, 9.49, 6.92], [7.33, 1.4, 6.41], [10.45, 0.2, 10.09], [10.23, 9.11, 8.4], [5.11, 4.61, 9.01], [0.7, 8.52, 3.44], [0.17, 8.1, 5.87], [1.46, 4.46, 3.97]], "N": [[1.88, 3.4, 9.72], [4.91, 3.15, 9.0], [9.3, 1.29, 3.35], [8.14, 7.96, 0.58], [6.48, 1.18, 7.53], [5.08, 3.29, 5.63], [10.42, 4.61, 7.84], [2.05, 9.04, 3.84], [10.2, 8.31, 4.44], [5.52, 9.29, 7.3], [4.1, 5.16, 9.87], [5.49, 8.8, 1.25], [3.91, 2.58, 1.01], [0.35, 7.95, 2.03], [4.01, 0.45, 5.25], [6.37, 5.46, 4.01], [7.52, 4.83, 6.64], [3.72, 7.01, 3.91], [3.16, 0.04, 0.11], [9.88, 10.11, 0.84], [7.48, 7.16, 7.91], [5.63, 0.23, 9.48], [1.31, 1.91, 1.53], [2.7, 6.54, 1.15], [10.1, 1.54, 9.7], [9.56, 3.46, 0.58], [10.41, 9.08, 6.88], [0.82, 9.79, 9.26], [9.95, 7.72, 9.28], [8.62, 2.11, 6.26], [3.56, 8.26, 9.54], [3.44, 8.31, 5.82], [8.02, 9.18, 5.96], [6.06, 7.33, 5.51], [6.82, 1.1, 5.05], [7.68, 3.49, 4.15]], "O": [[7.95, 9.66, 2.62], [1.51, 1.26, 4.4], [0.15, 5.73, 0.7], [0.59, 6.87, 6.3], [2.54, 4.2, 4.74], [1.64, 5.62, 3.1], [7.86, 1.32, 0.99], [8.86, 9.75, 8.29], [4.09, 5.63, 6.33], [6.35, 3.82, 1.72], [7.47, 2.71, 9.37], [0.38, 3.73, 3.76], [4.13, 4.63, 2.64], [7.2, 7.68, 3.35], [5.1, 2.17, 3.32], [1.92, 6.02, 8.81], [8.4, 5.38, 2.1], [8.31, 5.61, 9.88], [5.96, 5.44, 8.41], [2.65, 3.76, 7.25], [3.34, 0.52, 2.66], [3.02, 10.25, 7.75]], "Si": [[3.6, 4.13, 5.98], [2.87, 1.21, 1.31], [4.89, 3.25, 2.18], [8.26, 7.21, 9.45], [3.34, 5.99, 2.63], [6.79, 8.31, 6.72], [3.58, 3.49, 10.08], [5.21, 1.67, 4.87], [2.67, 0.22, 4.1], [6.99, 8.48, 1.76], [3.18, 6.62, 9.91], [9.85, 8.42, 0.64], [1.55, 4.31, 8.31], [4.0, 9.73, 6.56], [1.1, 6.49, 1.71], [0.61, 2.66, 0.18], [8.82, 0.45, 1.96], [7.27, 4.52, 2.88], [6.07, 1.9, 9.0], [4.65, 9.52, 0.02], [4.4, 6.96, 5.5], [8.25, 1.95, 4.54], [2.5, 9.68, 9.21], [6.59, 4.25, 5.31], [9.14, 5.05, 0.7], [8.65, 2.21, 10.33]]}}, "density": {"method": "The volume that VASP's r²SCAN+rVV10 gave after the learned potential's quench.", "known_error": "It was 4% from the measured density (root mean square) in 45 oxide glasses and dense films.", "g_per_cm3": 2.65}, "thermal_conductivity": {"method": "Calculated by the harmonic theory of Allen and Feldman, in r²SCAN+rVV10 without spin, by our plane-wave PAW DFT code. That relaxed the cell's atoms again at its volume, to 0.003 eV/Å, and found its force constants by perturbation theory, at 500 eV and Γ. They were interpolated to 4×4×4 wavevectors, with the long-ranged forces of the Born charges. A mode's diffusivity sums its couplings to the others by the heat flux, and we gave that sum's delta function a Gaussian's standard deviation of 1.9 meV, which is four spacings of the lower half of the modes. The modes have Bose–Einstein statistics, and the structure is frozen at every temperature. Anharmonicity, the long free paths of sound waves, any electrons' heat and a film's interfaces are left out.", "known_error": "It usually reads low, and it failed its check on films. For about 55 bulk oxide glasses at room temperature, it gave a median 0.8 of the measured value, and 0.65 to 1.1 for eight in ten. About a quarter of those were measured as diffusivities, which we multiplied by our own heat capacities. For 19 oxide and nitride films the median was 0.8 too, but that range was 0.5 to 1.6, and it predicted the changes between one laboratory's films no better than assuming none. In–Zn and In–Ga–Zn oxides read 0.45 to 0.75, and no oxide of Hf or Zr could be checked. Other temperatures are nearly unchecked, and the cold values can be much lower still, as Si₃N₄'s was at 100 K.", "cautions": ["Some of these results are doubtful; see the notes after them."], "at_300_k_w_per_m_k": 1.15, "along_x_y_and_z_at_300_k_w_per_m_k": [1.16, 1.1, 1.21], "by_temperature_w_per_m_k": {"100 K": 0.454, "150 K": 0.706, "200 K": 0.899, "250 K": 1.04, "300 K": 1.15, "400 K": 1.31, "500 K": 1.4, "600 K": 1.46}, "notes_on_the_results": {"cautions": ["In this cell, halving or doubling the Gaussian changes the value at 100 K by 13%."]}}, "dielectric_response": {"method": "Perturbation theory in r²SCAN+rVV10 by our DFT code, on a shifted 2×2×2 mesh, with the ions' part from the harmonic modes at Γ. One soft mode can dominate that part in a cell.", "known_error": "These weren't themselves checked against measurements. In 356 oxide cells both constants were a median 2% above those of a method in VASP, whose static constant erred by about 25% against measured oxides. That one was 1.6 to 1.8 times too high for five of nine films with much La or Zr, and only 0.4 to 0.6 of the four highest measured constants, those of Nb₂O₅, SrTa₂O₆, LaLuO₃ and a bismuth borate.", "electronic_dielectric_constant": 3.29, "static_dielectric_constant": 6.19, "mean_born_charges_e": {"Al": 2.73, "B": 2.1, "N": -2.2, "O": -1.88, "Si": 3.24}}, "run_times": ["r²SCAN+rVV10 relaxation, perturbation theory with a field and Allen–Feldman sums in our DFT code (100 atoms): 317 s on 16 vCPUs (AMD EPYC)."]}